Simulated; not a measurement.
{"formula": "Cs2CdH2Br6", "space_group": "C2/m", "property": "Bader charges", "method": {"name": "r²SCAN+rVV10, with Bader's analysis of the density", "program": "our DFT code", "known_error": "In our tests on over 100 crystals, our DFT code's and VASP's mean charges of an element differed by 0.01 e in the median, and by about 0.3 e at most, in perchlorates, where our DFT code's match a calculation with all the electrons."}, "notes": ["Sites are numbered by element in the order of the structure's list, and are given only where an element's atoms differ by 0.05 e or more.", "A Bader charge is not an oxidation state: in a salt it's usually smaller, and in an alloy it also counts how the atoms share the space.", "Our own script averages the atoms' charges, and gives any maximum of the density on a bond between two like atoms of a non-metal or metalloid to those atoms.", "The remaining notes are on the crystal's structure and ground state.", "The gap of a halide in r²SCAN+rVV10 is typically 25 to 35% too narrow, by our tests."], "values": {"mean_charges_e": {"Cs": 0.86, "Cd": 1.06, "H": 0.22, "Br": -0.54}, "charges_of_unlike_sites_e": {"Br1": -0.22, "Br2": -0.69}, "mean_basin_volumes_Å3": {"Cs": 39.6, "Cd": 17.1, "H": 4.8, "Br": 38.0}}, "structure": {"cell": {"a": 12.586, "b": 7.837, "c": 8.865, "beta": 130.21}, "sites": [["Cs", "4i", 0.2402, 0, 0.7291], ["Cd", "2a", 0, 0, 0], ["H", "4i", 0.3721, 0, 0.2463], ["Br", "4i", 0.3032, 0, 0.3283], ["Br", "8j", 0.0147, 0.24, 0.7957]], "relaxed_in": "r²SCAN+rVV10", "starting_structure": "a calculated one from the Alexandria database"}, "ground_state": {"method": "r²SCAN+rVV10", "program": "our DFT code", "energy_above_hull_meV_per_atom": 54, "magnetic_order": "none"}, "repeats": [{"of": "Bader's analysis", "report": ["The program critic2 divided VASP's r²SCAN+rVV10 density of our DFT code's structure among the atoms by Bader's method.", "Bader charges, in e, as each element's mean: Cs +0.86, Cd +1.05, H +0.22 and Br −0.53.", "Where an element's atoms differ, their charges by site are: Br1 −0.22 and Br2 −0.69."]}], "run_times": {"this_property": ["Our DFT code, r²SCAN+rVV10 single point with Bader charges (11 atoms, 5×5×5 k-mesh): 7 s on 16 vCPUs (AMD EPYC)."]}}